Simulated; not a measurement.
{"material": "amorphous SiO₂/largely crystalline HfO₂ with an oxide layer of 75% Dy and 25% Nb", "family": "dipole layers between amorphous silica and largely crystalline hafnia", "design": {"dopant": "Dy", "codopant": "Nb", "share": 25}, "added_cations_1e14_per_cm2": {"Dy": 5.44, "Nb": 1.81}, "method": "Learned potentials made this structure. NEP89 quenched the two films, and PET-MAD relaxed them, and then, with every mass set to 25 u, melted the middle of the stack at 5000 K, held it at 3200 K for 4.5 ps, cooled it to 1400 K in 9 ps and then to 100 K, and relaxed it. r²SCAN in our DFT code at 500 eV (PAW, Γ point, dipole correction) then relaxed it for up to 12 steps, towards 0.12 eV/Å. Atoms tagged 0 stayed where the potentials put them, and those tagged 2 moved as one body. The undoped stacks' and crystalline oxides' values were calculated beforehand in our DFT code, with the same PAW files. A threshold shift is the vacuum step of a blank, which is the same stack with a layer of HfO₂, less this stack's. The learned potential is poor for open 4f shells, so it melted Y in place of Dy, and only the DFT relaxation tells the two apart. There Dy is trivalent, with its 4f electrons held in the core, so their levels are left out of the gap.", "check_against_measurements": "This method missed its check: for six elements, differences between mean shifts were 0.32 V off, where 0.25 was allowed and predicting no change gives 0.44. That supports a large change's direction, and not its size. The other quantities are unchecked. Measured with Dy alone, in other stacks: about −0.25 V from a 1 nm cap, of which an unknown share reached the interface (Van Elshocht et al., Journal of Vacuum Science and Technology B 27, 209, 2009). No measured shift was compared for Nb.", "limits": "There is no silicon channel, gate metal or fixed charge, and the layer was put at the interface by hand. The potentials have no explicit long-range electrostatics. PET-MAD's energies favour large dipoles more than r²SCAN's do, so it probably exaggerates differences between layers. The slab's free faces can set its gap. The melt's height is fixed by an assumed volume for each oxide, which the added thickness mostly repeats.", "note": "This is one small glass. Its step scatters from glass to glass by 0.6 to 1.2 V, depending on the layer, so only the mean of many is a prediction. A state's shares are as our DFT code divides it among the atoms, and another division would give other shares.", "caution": "Some of these results are doubtful; see the notes after them.", "zero_of_the_shifts": "The blank only adds HfO₂ to HfO₂, which should shift nothing, yet its vacuum step lies 0.26 ± 0.05 V from that of the stack with no layer, for an unknown cause. So the zero of these shifts is unsure by about that much, and those from the blank were mostly more negative than the measured ones.", "threshold_shift_of_all_cells_V": {"mean": -0.32, "standard_error": 0.066, "cells": 128, "mean_from_the_stack_with_no_layer": -0.056}, "r2SCAN": {"vacuum_step_hafnia_less_silica_eV": -1.416, "slab_gap_eV": 3.596, "highest_filled_state_shares": {"Si": 0.0, "O": 0.95, "Hf": 0.04, "Dy": 0.0, "Nb": 0.0}, "lowest_empty_state_shares": {"Si": 0.0, "O": 0.33, "Hf": 0.04, "Dy": 0.01, "Nb": 0.62}, "threshold_shift_V": 0.024, "largest_force_left_eV_per_angstrom": 0.079, "dopants": {"Dy": {"effective_coordination_number": 5.37, "oxygen_bond_angstrom": 2.255, "share_of_its_oxygens_on_Si": 0.14, "share_of_its_oxygens_on_Hf": 0.79}, "Nb": {"effective_coordination_number": 4.39, "oxygen_bond_angstrom": 1.908, "share_of_its_oxygens_on_Si": 0.11, "share_of_its_oxygens_on_Hf": 0.56}}, "Si_O_Si_bridges": 45, "oxygens_on_one_Si": 6, "O_O_bonds": 0}, "structure_from_the_learned_potentials": {"cell_angstrom": [10.5, 10.5, 29.0], "elements": "Si O O O O O O O O O Si Si O Si O O O O O Si O O Si Si Si O O Si O O O O O Si Si Si Si O O O Si O Si O O Si O Si O O O O O O O Si Si O O Si O Si Si O O Si O O O O O Si Hf Hf O Hf Hf O O O Hf O Hf O O O O O O O O O O O Hf Hf O O O O O O O O O O O Hf O O O Hf O Hf Hf O Hf O O Hf O Hf Hf O O Hf O O Hf O O Hf Hf O Hf O O O Hf O Hf O O Hf O O Dy O O Nb Dy O O O O O O Dy O Dy O O Nb Dy O Dy", "tags": "0100100000001111101000011001101000111101010101101010101100100110000111101112121222122222222111221122211212211212121112121222111221112121111212211111111111111111111111", "positions_angstrom": [[1.001, 0.464, 6.245], [0.73, 9.493, 10.243], [0.733, 9.462, 5.618], [10.414, 1.648, 5.903], [1.174, 10.029, 13.066], [9.079, 9.995, 8.582], [3.467, 5.588, 7.457], [7.79, 6.24, 5.257], [2.524, 7.428, 5.632], [0.857, 7.606, 7.57], [3.625, 1.691, 6.708], [9.263, 5.832, 5.839], [9.5, 1.513, 12.333], [4.338, 9.454, 11.885], [10.31, 3.75, 13.972], [7.184, 6.449, 11.633], [8.416, 5.256, 14.774], [1.061, 4.887, 7.806], [1.744, 2.509, 15.433], [0.24, 6.236, 8.199], [2.949, 3.075, 7.195], [9.174, 3.035, 7.936], [0.988, 7.881, 5.967], [9.092, 4.708, 13.421], [1.987, 3.946, 11.072], [4.939, 6.402, 5.308], [7.831, 2.153, 5.879], [9.748, 2.201, 10.936], [0.123, 6.361, 9.827], [4.55, 7.909, 7.389], [4.932, 2.179, 9.984], [6.599, 3.22, 7.936], [0.977, 0.293, 7.85], [2.572, 4.368, 8.069], [7.107, 4.866, 11.283], [0.061, 10.453, 9.123], [0.42, 6.311, 11.441], [7.476, 8.91, 10.412], [10.41, 6.859, 5.247], [5.478, 8.306, 12.059], [3.802, 6.824, 6.424], [8.292, 2.455, 10.208], [9.294, 2.764, 6.313], [7.685, 4.771, 9.748], [5.089, 1.95, 6.041], [6.483, 7.725, 10.954], [2.696, 4.076, 9.624], [7.906, 3.385, 8.914], [0.472, 3.349, 11.128], [3.947, 0.714, 7.942], [5.566, 4.326, 11.327], [9.305, 6.053, 7.464], [0.042, 1.353, 9.848], [6.349, 5.993, 7.419], [1.781, 5.434, 11.684], [4.769, 2.918, 11.428], [7.565, 9.588, 8.912], [6.233, 4.165, 5.482], [0.618, 7.759, 12.1], [6.339, 5.727, 5.812], [6.504, 0.295, 8.687], [4.993, 0.722, 9.239], [1.351, 9.134, 11.702], [2.498, 0.951, 5.797], [7.126, 8.416, 7.894], [6.422, 2.822, 6.349], [9.533, 4.225, 5.587], [9.749, 5.75, 12.366], [5.619, 7.186, 9.689], [2.303, 0.642, 18.183], [2.91, 8.789, 11.538], [5.906, 7.376, 8.124], [1.013, 8.923, 15.01], [8.612, 8.815, 19.415], [2.011, 3.219, 18.542], [8.683, 7.092, 23.324], [5.16, 3.245, 19.625], [1.679, 8.347, 21.74], [5.816, 9.53, 17.025], [1.682, 0.372, 21.935], [3.432, 9.759, 22.224], [5.182, 8.347, 21.742], [3.026, 2.201, 16.937], [10.435, 5.943, 23.748], [3.432, 3.136, 23.695], [8.682, 5.62, 21.938], [10.432, 8.382, 23.697], [5.18, 3.096, 21.739], [6.928, 3.135, 23.694], [6.931, 8.385, 23.7], [3.433, 0.696, 23.748], [10.36, 9.573, 20.128], [10.078, 10.4, 15.209], [7.928, 4.061, 12.445], [3.432, 4.507, 22.224], [10.432, 9.757, 22.226], [4.858, 2.382, 17.85], [0.767, 5.409, 17.239], [10.433, 3.134, 23.693], [6.931, 0.695, 23.753], [1.682, 3.097, 21.739], [6.542, 1.78, 19.82], [3.328, 4.338, 16.531], [3.433, 5.945, 23.751], [7.38, 7.098, 19.359], [8.681, 8.347, 21.742], [5.184, 0.371, 21.934], [1.565, 5.141, 19.063], [3.549, 9.27, 20.08], [5.181, 5.621, 21.935], [0.39, 7.025, 15.046], [6.932, 9.758, 22.228], [3.622, 4.871, 20.056], [1.684, 7.092, 23.322], [6.528, 7.247, 17.389], [9.978, 7.116, 18.982], [4.8, 9.234, 15.234], [8.681, 0.371, 21.939], [5.364, 7.271, 15.524], [5.183, 1.842, 23.322], [0.583, 8.68, 17.022], [8.682, 1.843, 23.324], [5.181, 7.092, 23.324], [6.93, 5.946, 23.748], [4.925, 7.508, 18.5], [4.162, 7.169, 20.14], [2.365, 6.968, 19.275], [10.433, 0.695, 23.749], [1.683, 1.844, 23.322], [10.411, 4.723, 20.092], [8.518, 3.445, 18.352], [1.844, 1.747, 19.876], [6.93, 4.508, 22.224], [8.549, 0.291, 18.379], [10.433, 4.508, 22.223], [6.821, 4.521, 20.122], [8.32, 5.824, 17.366], [5.607, 3.81, 14.846], [8.542, 5.397, 19.354], [1.685, 5.622, 21.932], [8.552, 1.905, 19.587], [3.428, 8.386, 23.694], [8.681, 3.096, 21.74], [9.963, 6.985, 16.902], [4.658, 10.238, 10.481], [6.555, 10.312, 14.557], [8.11, 10.418, 16.25], [5.863, 5.309, 17.116], [2.875, 9.114, 15.559], [5.832, 1.568, 14.425], [1.459, 4.791, 15.168], [10.428, 1.742, 20.108], [6.908, 9.62, 20.143], [5.485, 2.067, 12.624], [3.256, 5.738, 14.362], [3.171, 3.119, 11.862], [4.389, 1.205, 15.521], [7.514, 4.026, 16.318], [3.828, 1.748, 20.172], [0.351, 1.517, 13.939], [8.31, 8.369, 17.166], [7.412, 1.972, 15.483], [4.618, 5.254, 15.497], [5.206, 0.102, 19.126], [4.314, 10.133, 13.34], [1.537, 8.954, 18.961]]}, "structure_after_r2SCAN": {"cell_angstrom": [10.5, 10.5, 29.0], "elements": "Si O O O O O O O O O Si Si O Si O O O O O Si O O Si Si Si O O Si O O O O O Si Si Si Si O O O Si O Si O O Si O Si O O O O O O O Si Si O O Si O Si Si O O Si O O O O O Si Hf Hf O Hf Hf O O O Hf O Hf O O O O O O O O O O O Hf Hf O O O O O O O O O O O Hf O O O Hf O Hf Hf O Hf O O Hf O Hf Hf O O Hf O O Hf O O Hf Hf O Hf O O O Hf O Hf O O Hf O O Dy O O Nb Dy O O O O O O Dy O Dy O O Nb Dy O Dy", "tags": "0100100000001111101000011001101000111101010101101010101100100110000111101112121222122222222111221122211212211212121112121222111221112121111212211111111111111111111111", "positions_angstrom": [[1.001, 0.464, 6.245], [0.739, 9.402, 10.137], [0.733, 9.462, 5.618], [10.414, 1.648, 5.903], [1.154, 10.087, 12.882], [9.079, 9.995, 8.582], [3.467, 5.588, 7.457], [7.79, 6.24, 5.257], [2.524, 7.428, 5.632], [0.857, 7.606, 7.57], [3.625, 1.691, 6.708], [9.263, 5.832, 5.839], [9.347, 1.496, 12.315], [4.283, 9.46, 11.806], [10.159, 3.788, 13.921], [7.125, 6.466, 11.632], [8.307, 5.396, 14.665], [1.061, 4.887, 7.806], [1.722, 2.684, 15.173], [0.24, 6.236, 8.199], [2.949, 3.075, 7.195], [9.174, 3.035, 7.936], [0.988, 7.881, 5.967], [8.975, 4.754, 13.354], [1.94, 3.921, 11.07], [4.939, 6.402, 5.308], [7.831, 2.153, 5.879], [9.683, 2.153, 10.93], [0.112, 6.36, 9.814], [4.55, 7.909, 7.389], [4.894, 2.198, 9.914], [6.599, 3.22, 7.936], [0.977, 0.293, 7.85], [2.572, 4.368, 8.069], [7.033, 4.897, 11.236], [0.056, 10.429, 9.104], [0.376, 6.305, 11.422], [7.472, 8.919, 10.412], [10.41, 6.859, 5.247], [5.453, 8.362, 12.047], [3.802, 6.824, 6.424], [8.253, 2.422, 10.176], [9.294, 2.764, 6.313], [7.691, 4.775, 9.738], [5.089, 1.95, 6.041], [6.457, 7.758, 10.956], [2.653, 4.086, 9.63], [7.906, 3.385, 8.914], [0.448, 3.268, 11.174], [3.947, 0.714, 7.942], [5.484, 4.382, 11.212], [9.305, 6.053, 7.464], [0.033, 1.292, 9.897], [6.349, 5.993, 7.419], [1.702, 5.391, 11.71], [4.729, 2.954, 11.341], [7.565, 9.588, 8.912], [6.233, 4.165, 5.482], [0.609, 7.754, 12.073], [6.339, 5.727, 5.812], [6.504, 0.295, 8.687], [4.994, 0.729, 9.212], [1.353, 9.101, 11.601], [2.498, 0.951, 5.797], [7.126, 8.416, 7.894], [6.422, 2.822, 6.349], [9.533, 4.225, 5.587], [9.658, 5.758, 12.279], [5.605, 7.208, 9.687], [2.114, 0.8, 17.907], [2.901, 8.71, 11.443], [5.906, 7.376, 8.124], [0.896, 8.997, 14.806], [8.424, 8.999, 19.138], [1.822, 3.374, 18.286], [8.481, 7.283, 23.037], [4.985, 3.443, 19.355], [1.478, 8.538, 21.453], [5.64, 9.634, 16.88], [1.481, 0.563, 21.648], [3.23, 9.95, 21.937], [4.98, 8.538, 21.455], [2.902, 2.365, 16.718], [10.234, 6.134, 23.461], [3.23, 3.327, 23.408], [8.481, 5.811, 21.651], [10.23, 8.573, 23.41], [4.979, 3.287, 21.452], [6.726, 3.326, 23.407], [6.73, 8.576, 23.412], [3.232, 0.887, 23.461], [10.175, 9.76, 19.843], [10.043, 10.558, 14.996], [7.816, 4.076, 12.405], [3.231, 4.698, 21.937], [10.23, 9.948, 21.939], [4.743, 2.549, 17.587], [0.573, 5.543, 17.013], [10.231, 3.325, 23.406], [6.73, 0.886, 23.466], [1.481, 3.288, 21.452], [6.362, 1.981, 19.597], [3.164, 4.534, 16.349], [3.231, 6.136, 23.464], [7.182, 7.296, 19.133], [8.48, 8.538, 21.455], [4.982, 0.562, 21.647], [1.39, 5.296, 18.818], [3.36, 9.454, 19.793], [4.979, 5.812, 21.648], [0.242, 7.114, 14.834], [6.73, 9.948, 21.941], [3.427, 5.046, 19.782], [1.482, 7.283, 23.035], [6.345, 7.4, 17.178], [9.764, 7.286, 18.732], [4.65, 9.366, 15.099], [8.48, 0.562, 21.652], [5.234, 7.402, 15.307], [4.981, 2.033, 23.035], [0.368, 8.796, 16.781], [8.48, 2.034, 23.037], [4.98, 7.283, 23.037], [6.729, 6.137, 23.461], [4.688, 7.582, 18.231], [3.943, 7.344, 19.878], [2.153, 7.136, 19.008], [10.231, 0.886, 23.462], [1.482, 2.035, 23.035], [10.226, 4.905, 19.828], [8.344, 3.616, 18.146], [1.648, 1.891, 19.599], [6.729, 4.699, 21.936], [8.383, 0.46, 18.114], [10.232, 4.699, 21.936], [6.606, 4.732, 19.852], [8.102, 5.986, 17.171], [5.43, 3.899, 14.676], [8.357, 5.586, 19.138], [1.483, 5.813, 21.645], [8.372, 2.054, 19.345], [3.226, 8.577, 23.407], [8.48, 3.288, 21.453], [9.753, 7.093, 16.647], [4.617, 10.235, 10.417], [6.433, 10.416, 14.416], [8.076, 10.549, 15.987], [5.681, 5.446, 16.913], [2.727, 9.162, 15.427], [5.722, 1.672, 14.315], [1.33, 4.945, 14.976], [10.236, 1.937, 19.9], [6.728, 9.824, 19.866], [5.484, 2.104, 12.493], [3.123, 5.913, 14.171], [3.145, 3.108, 11.834], [4.242, 1.256, 15.365], [7.33, 4.151, 16.166], [3.632, 1.942, 19.883], [0.387, 1.608, 13.743], [8.13, 8.516, 16.889], [7.279, 2.09, 15.361], [4.475, 5.396, 15.292], [5.028, 0.304, 18.872], [4.171, 10.212, 13.209], [1.354, 9.123, 18.684]]}, "notes_on_the_results": {"known_limit": "Where our DFT code holds a lanthanide's 4f shell in the core, it uses pslibrary's PAW files with an added f projector. That projector was set by agreement with VASP, so a repeat in VASP isn't wholly independent. "}, "run_times": ["melt and quench of 2 cells with the learned potential PET-MAD, 64 runs (166 atoms): 2,020 to 5,031 s each on 4 vCPUs (AMD EPYC, Intel Xeon).", "r²SCAN relaxation in our DFT code, 128 runs (166 atoms): 117 to 952 s each on 16 vCPUs (AMD EPYC, Intel Xeon).", "HSE06 single point in our DFT code, 4 runs (166 atoms): 514 to 1,185 s each on 16 vCPUs (AMD EPYC, Intel Xeon)."]}